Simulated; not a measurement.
{"formula": "TlSrLaCl6", "space_group": "P-31c", "property": "electric field gradients and quadrupole couplings", "method": {"name": "r²SCAN+rVV10", "program": "dft", "known_error": "In our tests on 74 crystals, 83 quadrupole couplings of various elements lay typically 10% from the measured ones, and within 25% four times in five, though small ones can be far off."}, "notes": ["The gradients are for atoms at rest. Vzz is the tensor's principal value of largest size. A coupling is the size of eQVzz/h, for the isotope's tabulated quadrupole moment Q (Stone, IAEA, INDC(NDS)-0833, 2021).", "Spin–orbit coupling is left out, which can move the gradients at and beside Tl. In our tests it moved some heavy elements' by next to nothing, and Bi's in Bi₂Se₃ by over half.", "We haven't compared a gradient at Tl with measurement, so the known error doesn't cover it.", "The remaining notes are on the crystal's structure and ground state.", "Without spin–orbit coupling, the gap in r²SCAN+rVV10 of a halide of Tl or Pb is typically about 10% too narrow.", "With spin–orbit coupling a gap in r²SCAN+rVV10 is usually too narrow, so it needn't be nearer the real one than the gap without."], "structure": {"cell": {"a": 7.524, "c": 12.497}, "sites": [["Tl", "2b", 0, 0, 0], ["Sr", "2c", "1/3", "2/3", 0.25], ["La", "2d", "2/3", "1/3", 0.25], ["Cl", "12i", 0.0091, 0.3697, 0.6281]], "relaxed_in": "r²SCAN+rVV10", "starting_structure": "a calculated one from the Alexandria database"}, "values": {"sites": {"Tl": {"Vzz_1e21_V_per_m2": 3.52, "asymmetry": 0.0}, "Sr": {"Vzz_1e21_V_per_m2": 2.16, "asymmetry": 0.0, "isotope": "87Sr", "quadrupole_coupling_size_MHz": 15.9, "highest_NQR_line_MHz": 2.65}, "La": {"Vzz_1e21_V_per_m2": 4.17, "asymmetry": 0.0, "isotope": "139La", "quadrupole_coupling_size_MHz": 20.8, "highest_NQR_line_MHz": 4.45}, "Cl": {"Vzz_1e21_V_per_m2": -2.87, "asymmetry": 0.45, "Vzz_axis": "at 80° to its shortest bond (to La)", "isotope": "35Cl", "quadrupole_coupling_size_MHz": 5.68, "highest_NQR_line_MHz": 2.93}}}, "ground_state": {"method": "r²SCAN+rVV10", "program": "dft", "energy_above_hull_meV_per_atom": 111, "magnetic_order": "none"}, "notes_on_the_results": {"notes": ["By Löwdin's projections, Cl's p orbital along the axis of Vzz holds 1.87 electrons, and the two across it 1.80 each on average. These counts move charge from anions to cations, so they compare only between sites with like neighbours, and to about 0.03 electron. In our tests an imbalance of under 0.2 electron followed the gradient poorly."]}, "run_times": {"this_property": ["r²SCAN+rVV10 single point with electric field gradients (18 atoms, 75 k-points): 16 s on 16 vCPUs (Intel Xeon).", "r²SCAN+rVV10 single point (18 atoms, 75 k-points): 17 s on 16 vCPUs (Intel Xeon).", "Together these used 8.8 vCPU-minutes."]}}